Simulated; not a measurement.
{"formula": "ZrSnSeS3", "space_group": "Pmn2_1", "property": "Bader charges", "method": {"name": "r²SCAN+rVV10, with Bader's analysis of the density", "program": "our DFT code", "known_error": "In our tests on over 100 crystals, our DFT code's and VASP's mean charges of an element differed by 0.01 e in the median, and by about 0.3 e at most, in perchlorates, where our DFT code's match a calculation with all the electrons."}, "notes": ["Sites are numbered by element in the order of the structure's list, and are given only where an element's atoms differ by 0.05 e or more.", "A Bader charge is not an oxidation state: in a salt it's usually smaller, and in an alloy it also counts how the atoms share the space.", "Our own script averages the atoms' charges, and gives any maximum of the density on a bond between two like atoms of a non-metal or metalloid to those atoms.", "The values leave out spin–orbit coupling."], "caution": "The crystal's structure or ground state is in some doubt; see the notes after the results.", "structure": {"cell": {"a": 3.7, "b": 6.507, "c": 12.041}, "sites": [["Zr", "2a", 0, 0.0716, 0], ["Sn", "2a", 0, 0.4187, 0.4822], ["Se", "2a", 0, 0.4083, 0.8558], ["S", "2a", 0, 0.0767, 0.3732], ["S", "2a", 0, 0.7301, 0.1083], ["S", "2a", 0, 0.7543, 0.6104]], "relaxed_in": "r²SCAN+rVV10", "starting_structure": "a calculated one from the Open Quantum Materials Database"}, "values": {"mean_charges_e": {"Zr": 2.2, "Sn": 1.58, "Se": -0.74, "S": -1.01}, "charges_of_unlike_sites_e": {"S1": -1.05, "S2": -0.93, "S3": -1.06}, "mean_basin_volumes_Å3": {"Zr": 12.6, "Sn": 15.2, "Se": 30.6, "S": 28.9}}, "ground_state": {"method": "r²SCAN+rVV10", "program": "our DFT code", "energy_above_hull_meV_per_atom": 79, "magnetic_order": "none"}, "notes_on_the_results": {"notes": ["The remaining notes are on the crystal's structure and ground state.", "In r²SCAN+rVV10, a gap as narrow as this crystal's is often half the real one, or less."]}, "run_times": {"this_property": ["Our DFT code, r²SCAN+rVV10 single point with Bader charges (12 atoms, 150 k-points): 41 s on 4 vCPUs (AMD EPYC)."]}}